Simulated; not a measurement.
{"formula": "HfCo8Zn3", "space_group": "P3m1", "property": "magnetocrystalline anisotropy and orbital moments", "method": {"name": "r²SCAN with spin–orbit coupling, in the projected form, by second variation, summed by tetrahedra, without the spins' canting", "program": "dft", "known_error": "On 20 ferromagnetic metals in our tests, given their measured structures and orders, it had the measured easy direction for 16 and the anisotropy constant within a factor of two for 10, but another order can reverse its sign. r²SCAN has no unique form for spins that can tilt. On 60 random magnets with small cells, in the DFT code but with smearing, older PAW data and coarser k-meshes, the spin–orbit part in its multicollinear form, which we trust less, differed from the projected form's by a median of 21%, and had the other sign for 6."}, "notes": ["The anisotropy field is 2K/M, the magnetic hardness is √(K/μ₀M²), and the bound on the energy product is for a coercivity as large as that field.", "With so heavy an element, second variation can be a third off a self-consistent result.", "The anisotropy is for 0 K, and includes the dipolar energy. We haven't tested the orbital moments against measurements.", "An element's sites are numbered as they come in the structure.", "The remaining notes are on the crystal's structure and ground state.", "r²SCAN puts the magnetic metals Cr, Fe and Co too low in energy beside many of their compounds, so one that has been made can seem unstable, most of all where that element is among its competing phases.", "r²SCAN can give a metal moments that are too large, or that the real one lacks, and can choose the wrong order."], "values": {"anisotropy_constant_MJ_per_m3": 0.93, "anisotropy_energy_meV_per_magnetic_atom": 0.11, "easy_axis": "c", "direction_is_clear_of_the_k_point_error": true, "anisotropy_field_T": 2.4, "magnetic_hardness_parameter": 1.12, "bound_on_the_energy_product_kJ_per_m3": 186, "spin_magnetisation_T": 0.97, "orbital_moments_μB": {"spins along c": {"Hf": -0.026, "Co1": 0.126, "Co2": 0.094, "Co3": 0.084, "Co4": 0.091}, "spins along a": {"Hf": -0.022, "Co1": 0.089, "Co2": 0.075, "Co3": 0.082, "Co4": 0.088}}}, "structure": {"cell": {"a": 4.738, "c": 7.703}, "sites": [["Hf", "1a", 0, 0, 0], ["Co", "1b", "1/3", "2/3", 0.067], ["Co", "1b", "1/3", "2/3", 0.5698], ["Co", "3d", 0.1636, 0.8364, 0.3192], ["Co", "3d", 0.5046, 0.4954, 0.8121], ["Zn", "1a", 0, 0, 0.6205], ["Zn", "1c", "2/3", "1/3", 0.1384], ["Zn", "1c", "2/3", "1/3", 0.5059]], "relaxed_in": "r²SCAN", "starting_structure": "a calculated one from the Alexandria database"}, "ground_state": {"method": "r²SCAN", "program": "dft", "energy_above_hull_meV_per_atom": 83, "magnetic_order": "ferromagnetic"}, "notes_on_the_results": {"notes": ["Spin–orbit coupling is added to the collinear state by second variation. In r²SCAN the spin moments within atomic spheres are Hf −0.33, Co1 1.71, Co2 1.92, Co3 1.83, Co4 1.68, Zn1 −0.05, Zn2 −0.06, Zn3 −0.07 μB. The magnetic atoms are taken to be those of Co1, Co2, Co3 and Co4.", "The easy axis is c. Spins at right angles to it, along a, cost 0.109 meV per magnetic atom more, so K = 0.93 MJ/m³, to within about 0.03 from the k-points and how they are summed.", "In meV per magnetic atom, the energy along a less that along c is made of +0.102 from spin–orbit coupling in second variation with smearing, +0.008 from removing the smearing and +0.000 from the dipolar fields between the atoms (without a sample's shape). Half the change in each element's spin–orbit energy is Hf −0.030, Co +0.129, Zn +0.001. That splits what two elements cause together equally between them, and would add up to the first part if second order were exact.", "Orbital moments are means over a site's atoms, projected on orthogonalised (Löwdin) atomic orbitals, in second variation, and positive where parallel to the atom's spin.", "The dipolar part is summed over the spin density of the run without spin–orbit coupling. It leaves out each atom's field on itself, taking an atom to be all the points that lie nearest to it.", "In its projected form, r²SCAN sees the spin density only along the direction that is being tested, so a tilt of the spins away from that direction has no exchange field. Symmetry lets the spins cant when they lie along some of these directions. The projected form leaves out the energy of that canting, which can exceed the whole anisotropy, and reverse its sign.", "The finest k-mesh has 7,776 points. The directions' energies are summed on it by tetrahedra, which have no smearing but converge more slowly with the k-mesh. The density, the spin and orbital moments and the elements' shares have a Gaussian smearing of 0.1 eV. The PAW data and the cutoff, of 561 eV, are the defaults of the DFT code."]}, "run_times": {"this_property": ["r²SCAN single point (12 atoms, 288 k-points, spin-polarised): 35 s on 8 vCPUs (Intel Xeon).", "NumPy and SciPy, dipolar sum over the spin density: 5 s on 8 vCPUs (Intel Xeon).", "r²SCAN single point with force-theorem magnetic anisotropy, continued from the converged state, 2 runs (12 atoms, 288 k-points, spin-polarised): 4.8 min (2,304-point k-mesh for the non-self-consistent bands) and 12 min (7,776-point k-mesh for the non-self-consistent bands) on 8 vCPUs (Intel Xeon).", "Together these used 2.3 vCPU-hours."]}}